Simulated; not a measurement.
{"molecule": "GaMe2(AsH3)", "what": "The cross section and rate for the ionisation of (arsine)dimethylgallium by electrons, with its polarisability, in the gas", "formula": "C2H9AsGa", "ligands": {"Me": "methyl", "AsH3": "arsine"}, "about": "Each species is calculated as one molecule in vacuum, in its lowest form found. Molecules are chosen to fill series, and some have never been made.", "series": ["The ions of MMe2(AsH3), in the gas", "The ions of Ga(AsH3)X2, in the gas", "The ions of GaMe2L (L neutral), in the gas", "The ions of GaMeₙ(AsH3), in the gas"], "method": {"structure": "The lowest form found of the neutral, a doublet, from starts that the learned potential OrbMol-v2 proposed. It was relaxed in ωB97X-D3(BJ), in PySCF.", "cross_section": "The binary-encounter-Bethe (BEB) model of Kim and Rudd (Phys. Rev. A 50, 3954), a formula with no fitted constant, on the binding and kinetic energies of Hartree–Fock orbitals from PySCF 2.15.1. Those are in def2-TZVP. The level with the largest share (99%) of the orbital that ωB97X-D3(BJ)'s ion lacks is moved to ωB97M-V's vertical ionisation energy, as is any that lies above that, and the others keep Hartree–Fock's energies, which are often too deep. The rates depend strongly on those levels, so they're rougher than the peak. It's the total over all the ions that a collision gives, but leaves out excitation followed by autoionisation. Orbitals of like energies are listed together. Atoms beyond Ne have that basis uncontracted, and SBKJC core potentials, after Huo and Kim (Chem. Phys. Lett. 319, 576). Ionisation from those cores is left out.", "on_G₀W₀'s_levels": "The same sum, on ωB97X-D3(BJ)'s orbitals in that basis, with their binding energies from PySCF's G₀W₀ (density-fitted, by analytic continuation), and with no level moved. Each estimates a band of the photoelectron spectrum, without spin–orbit coupling, though beyond about 20 eV a real band often breaks up into satellites. Levels that DFT puts deeper than 40 eV only keep DFT's energies, and are marked so. A level's make-up is Löwdin's, in the free atoms' orbitals. Each spin has levels of its own, which only roughly stand for the ion's multiplets.", "dipole_and_polarisability": "ωB97M-V without its VV10 term, in PySCF, with all electrons in x2c-TZVPPall and diffuse functions. The polarisability is the electronic part alone, from the dipole in small static fields."}, "checks_against_measurements": ["On 13 measured peak cross sections of main-group molecules (etchants, CO2 and halides of Si, Ga, Ge and Sn), BEB on Hartree–Fock's levels is off by a mean of 1.54 Å² (20.6%), and it misses the limits that were set beforehand (20% in values, 50% in their differences, and 85% of those with the right sign). Its mean signed error is -9.8%, and its largest is 3.71 Å². Its differences between related molecules are 38% off, and 10 of the 11 that are clearly not zero have the right sign. On those 13, BEB on G₀W₀'s levels is off by 22.7%, and misses the limits too. On 7 more (alcohols, oxides of nitrogen and C2H2), which are too few to judge, the two are off by 12.5% and 20.6%, or 16.1% and 19.5% with a rough value for SiMe4.", "The rates, and the cross sections away from the peak, aren't checked.", "On 240 measured photoelectron bands up to 20 eV, of 50 small closed-shell molecules with no metal (matched in order), G₀W₀ is off by a mean of 0.24 eV (1.6%) and at most 1.0 eV, which passes the limit of 3% that was set beforehand. On 58 measured first bands of closed shells, many with heavy atoms, G₀W₀ is off by a mean of 0.15 eV (1.3%) and at most 0.5 eV, which passes the limit of 3% that was set beforehand. Radicals' aren't checked.", "On 16 measured polarisabilities (of hydrides, halides, three metallocenes and OsO4), ωB97M-V is off by a mean of 0.31 Å³ (3.6%), which passes the limit of 6% that was set beforehand, as do its trends. It had no case like this one, so this counts as unchecked."], "vertical_ionisation_energy_eV": {"ωB97M-V": 6.17, "PBE0-D3(BJ)": 6.2, "r²SCAN-D4": 6.29, "B2GP-PLYP-D3(BJ)": 6.14, "CCSD(T)": 6.19}, "Hartree–Fock_orbitals_[binding_eV,kinetic_eV,electrons]": [[6.7, 20.6, 1, "moved to the ionisation energy"], [9.8, 33.0, 1], [10.3, 33.2, 1], [10.7, 23.3, 1], [11.0, 22.9, 1], [13.9, 22.2, 1], [14.1, 25.5, 4], [14.5, 18.0, 1], [14.5, 22.1, 5], [14.6, 16.0, 2], [15.1, 18.2, 1], [23.9, 13.6, 2], [24.2, 37.8, 2], [24.7, 32.3, 2], [30.7, 349.5, 10], [121.9, 166.8, 6], [177.9, 88.6, 2], [304.4, 435.9, 4]], "BEB_cross_section_Å²": {"8 eV": 0.512, "10 eV": 1.01, "12 eV": 1.79, "15 eV": 3.22, "20 eV": 6.77, "30 eV": 11.2, "50 eV": 14.4, "70 eV": 14.7, "100 eV": 14.0, "200 eV": 10.8, "500 eV": 6.33, "1000 eV": 3.88}, "its_peak": {"eV": 65, "Å²": 14.8}, "BEB_rate_coefficient_for_Maxwellian_electrons_m³_per_s": {"kT = 2 eV": {"value": 1.3e-15, "with_the_methods'_highest_and_lowest_ionisation_energies": [1.2e-15, 1.4e-15]}, "kT = 3 eV": {"value": 6.2e-15, "with_the_methods'_highest_and_lowest_ionisation_energies": [5.9e-15, 6.3e-15]}, "kT = 5 eV": {"value": 2.8e-14, "with_the_methods'_highest_and_lowest_ionisation_energies": [2.8e-14, 2.9e-14]}, "kT = 10 eV": {"value": 1.2e-13, "with_the_methods'_highest_and_lowest_ionisation_energies": [1.2e-13, 1.2e-13]}}, "on_G₀W₀'s_levels": {"G₀W₀_levels_[binding_eV,kinetic_eV,electrons,make-up]": [[6.3, 22.8, 1, "53% Ga 4p"], [9.2, 35.2, 1, "72% C 2p"], [9.6, 35.7, 1, "73% C 2p"], [10.3, 24.8, 1, "41% As 4p, 24% C 2p"], [10.5, 24.7, 1, "43% As 4p, 23% C 2p"], [13.3, 26.5, 5, "56% C 2p, 38% H 1s"], [13.5, 19.5, 1, "30% C 2p, 27% As 4p"], [13.6, 25.3, 3, "55% C 2p, 37% H 1s"], [13.9, 16.3, 4, "48% H 1s, 39% As 4p"], [13.9, 19.4, 1, "30% Ga 4s, 28% C 2p"], [21.2, 50.3, 2, "48% C 2s, 38% H 1s"], [21.4, 44.2, 2, "40% C 2s, 36% H 1s"], [21.5, 16.1, 2, "50% As 4s, 33% H 1s"], [24.8, 345.8, 10, "98% Ga 3d"], [104.1, 165.7, 6, "100% Ga 3p", "DFT's"], [154.9, 87.9, 2, "99% Ga 3s", "DFT's"], [278.6, 435.5, 4, "99% C 1s", "DFT's"]], "BEB_cross_section_Å²": {"8 eV": 0.434, "10 eV": 0.968, "12 eV": 1.84, "15 eV": 3.77, "20 eV": 7.59, "30 eV": 12.5, "50 eV": 15.8, "70 eV": 16.1, "100 eV": 15.2, "200 eV": 11.8, "500 eV": 6.93, "1000 eV": 4.26}, "its_peak": {"eV": 64, "Å²": 16.1}, "BEB_rate_coefficient_for_Maxwellian_electrons_m³_per_s": {"kT = 2 eV": 1.3e-15, "kT = 3 eV": 6.5e-15, "kT = 5 eV": 3.1e-14, "kT = 10 eV": 1.3e-13}, "agreement": "Its first level, at 6.28 eV, is 2% above ωB97M-V's vertical ionisation energy. Its peak is 9% above that on Hartree–Fock's levels, and its rate at kT = 3 eV is 5% above theirs."}, "in_ωB97M-V": {"dipole_moment_D": 2.41, "mean_polarisability_Å³": 16.3}, "atoms_in_ωB97X-D3(BJ)_Å": "Ga 0.000 0.000 0.000; C 1.051 -1.651 0.397; H 1.128 -2.322 -0.472; H 0.561 -2.212 1.210; H 2.069 -1.394 0.734; C 0.164 1.590 1.197; H -0.195 2.516 0.723; H -0.436 1.426 2.107; H 1.212 1.739 1.510; As 1.266 0.875 -2.141; H 0.595 2.054 -2.797; H 2.694 1.331 -2.390; H 1.181 -0.065 -3.316", "run_times": ["ωB97X-D3(BJ) relaxations of a neutral species, with its vibrations, and its single points in four functionals and with spin–orbit coupling, and its ions at that structure, its Hartree–Fock orbitals and its dipole in small fields, in PySCF (13 atoms): 1,511 s on 4 vCPUs (AMD EPYC).", "ωB97X-D3(BJ) single points of a neutral and its cation, with the neutral's Hartree–Fock orbitals and G0W0 levels, in PySCF (13 atoms): 141 s on 4 vCPUs (AMD EPYC)."]}